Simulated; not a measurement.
{"formula": "LaNiPdAl", "space_group": "R3m", "property": "plasma frequency and Fermi velocity", "method": {"name": "r²SCAN", "program": "The DFT code and BoltzTraP2 26.3.1", "known_error": "In our tests on 28 metals, its plasma frequencies missed the measured ones by 13% in the median and were mostly too high, most of all in the magnets Fe and FeSn, at 1.7 and 2.6 times the measured."}, "notes": ["BoltzTraP2 interpolated the bands from 280 irreducible k-points. The sums over the Fermi surface are at 300 K, without spin–orbit coupling. The plasma frequency is Drude's, unscreened. All electrons are taken to have one mean free path λ, which isn't calculated. Correlations that make electrons heavier are left out."], "values": {"plasma_frequency_eV": 4.79, "rms_fermi_velocity_1e5_m_per_s": 5.44, "resistivity_times_mean_free_path_1e-16_ohm_m2": 13.0, "lowest_plasma_frequency_eV": 3.53, "highest_plasma_frequency_eV": 5.31, "resistivity_times_mean_free_path_along_best_axis_1e-16_ohm_m2": 11.1, "resistivity_times_mean_free_path_along_worst_axis_1e-16_ohm_m2": 20.0}, "structure": {"cell": {"a": 4.282, "c": 14.912}, "sites": [["La", "3a", 0, 0, 0], ["Ni", "3a", 0, 0, 0.2012], ["Pd", "3a", 0, 0, 0.7969], ["Al", "3a", 0, 0, 0.5067]], "relaxed_in": "r²SCAN", "starting_structure": "a calculated one from the Alexandria database"}, "ground_state": {"method": "r²SCAN", "program": "dft", "energy_above_hull_meV_per_atom": 81, "magnetic_order": "none"}, "notes_on_the_results": {"notes": ["The plasma frequency is 5.31 eV in the ab plane and 3.53 along c, with a root mean square of 4.79. On their own k-mesh, these sums have 0.59 states per eV and atom at the Fermi level.", "The resistivity times λ is 11.1 × 10⁻¹⁶ Ω m² in the ab plane and 20.0 along c, with a harmonic mean of 13.0."]}, "run_times": {"this_property": ["r²SCAN single point with band energies, 3 runs (4 atoms, 675 k-points): from 22 s (bands at 146 k-points) to 29 s (bands at 280 k-points) on 4 vCPUs (Intel Xeon), summing to 78 s.", "BoltzTraP2, band interpolation and Boltzmann transport, 2 runs (4 atoms, 4 bands): 11 s (146 irreducible k-points) and 12 s (280 irreducible k-points) on 4 vCPUs (AMD EPYC).", "Together these used 6.7 vCPU-minutes."]}}